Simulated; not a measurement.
{"formula": "Fr3NpF7", "space_group": "Cm", "property": "magnetic ordering temperature, exchange couplings and magnons", "method": {"name": "r²SCAN+U (U = 1 eV on Np) fit to collinear orders' energies, with a classical Monte Carlo", "program": "The DFT code and UppASD 6.0.2", "known_error": "Our tests had too few crystals with such spins to give its error."}, "notes": ["These values belong to the calculated collinear order, which may well not be the real one, and another order would have others.", "The couplings are from the energies of collinear orders, with the relaxed crystal held. 10 runs were made, in cells of up to 22 atoms. The k-meshes have 16 to 18 points.", "The remaining notes are on the crystal's structure and ground state.", "Nearly all the compounds of Fr from which the hull is built are copies of like elements' compounds, so a missing competing phase is likelier than usual.", "The ground state's moments on neptunium are the spins alone, without the orbital moments that spin–orbit coupling brings. The real moments on neptunium, and their order, may be quite different, or they may vanish.", "With spin–orbit coupling a gap in r²SCAN+U is usually too narrow, so it needn't be nearer the real one than the gap without.", "r²SCAN+U can choose the wrong magnetic order, or give one to a crystal that really has none."], "caution": "The crystal's structure or ground state is in some doubt; see the notes after the results.", "values": {"curie_temperature_K": null}, "structure": {"cell": {"a": 9.615, "b": 9.138, "c": 7.788, "beta": 124.09}, "sites": [["Fr", "2a", 0, 0, 0], ["Fr", "4b", 0.0011, 0.2599, 0.4967], ["Np", "2a", 0.5426, 0, 0.0274], ["F", "2a", 0.3786, 0, 0.1443], ["F", "2a", 0.6317, 0, 0.8169], ["F", "2a", 0.8327, 0, 0.2301], ["F", "4b", 0.1286, 0.297, 0.2227], ["F", "4b", 0.3757, 0.1668, 0.7969]], "relaxed_in": "r²SCAN+U (U = 1 eV on Np)", "starting_structure": "a guess, made by putting other elements into another crystal's structure, with its cell estimated from like compounds, by learned potentials and a fit to DFT's volumes"}, "ground_state": {"method": "r²SCAN+U", "program": "dft", "energy_above_hull_meV_per_atom": 0, "magnetic_order": "ferromagnetic", "kind_of_order_is_decided_in_this_method": false}, "notes_on_the_results": {"notes": ["Because of the f moments of Np, none of the figures below is given as a value.", "They are fitted to E = −Σ J e·e over pairs of unit vectors, so a positive J favours parallel spins. There are 5 couplings, out to 9.1 Å, which take in those of longer bonds. They have as many terms as there are energies, so nothing tests the fit. The spins are Np 3.0 μB, by the orders' net moments. Spin–orbit coupling is left out, and the functional describes the f moments of Np badly, so what follows may be far from the truth.", "No coupling reaches 0.01 meV, so its spins are as good as free, and there are no values.", "The remaining notes are on the crystal's structure and ground state.", "The magnetic order is undecided, since the lowest states are too close to rank with confidence."]}, "run_times": {"this_property": ["r²SCAN+U single point, 6 runs (22 atoms, spin-polarised): from 2.0 min (18 k-points) to 4.8 min (16 k-points) on 4 vCPUs (Intel Xeon), summing to 21 min.", "r²SCAN+U single point, 4 runs (22 atoms, 18 k-points, spin-polarised): 50 to 66 s each on 16 vCPUs, summing to 3.8 min.", "Together these used 2.4 vCPU-hours."]}}